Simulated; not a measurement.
{"formula": "Ti3O", "space_group": "P-31c", "property": "lattice thermal conductivity", "of": {"temperature_K": 300}, "method": {"name": "the phonons' Boltzmann equation with three-phonon, four-phonon and isotope scattering but none by electrons, and wave-like tunnelling between branches, on forces from r²SCAN", "program": "The DFT code, phono3py 4.13 and FourPhonon 1.3, with our own scripts for the force constants", "known_error": "In our test on six metals, against the lattice's part in published calculations that have the electrons' scattering, three came within 15% and three were about 2 to 4 times too high, and four carbides and nitrides that we checked for their high values were 4 to 9 times too high."}, "notes": ["The conductivity is a mean over directions, for the perfect lattice as it is at 0 K, whether or not that survives to this temperature.", "The force constants were fitted to the forces in 84 randomly displaced supercells, without the long-range forces of Born charges, which need a gap.", "In r²SCAN the crystal has no gap, or one of under 0.1 eV. Heat that electrons carry, which is most of a good metal's, is left out, and so is their scattering of phonons. In our test, InAs, InSb and black phosphorus, whose calculated gaps are under 0.1 eV, came within 13% of their measured conductivities. Cu, TiC and θ-TaN came within 15% of the lattice's part in published calculations that have that scattering, but W was 4 times as high. Al was about 2 to 3.5 times as high as published even without it.", "The strongest bonds set the cubic forces' share, which says little of a loosely held atom.", "The carriers' medians are weighted by the heat that each mode carries, and that of the free path needn't be the product of the other two. These medians follow whichever modes still carry the heat, so more scattering can raise them.", "Branches are counted from the lowest at each wavevector.", "The phonons' mesh has 405 wavevectors, and a listed mode's share of the heat is that of all its equivalent wavevectors together. The modes nearest Γ also stand for the longer waves that the mesh misses, so their shares, and those of the lowest frequencies, depend on the mesh.", "Tunnelling between branches is in the conductivity, and is left out of the shares of the heat and of the medians. Tunnelling isn't calculated again for any figure in grains, with one isotope or without four-phonon scattering.", "The grains' walls are taken to scatter every phonon.", "This cell is nearly made up of copies of a smaller one, whose branches it folds together, so tunnelling's share isn't settled. In our test, on structures that a learned potential relaxed and with its forces, practically pure MgO, Si and AlN in cells of 16 to 64 atoms got 11 to 25% less conductivity than in their own cells, and up to 22% of it counted as tunnelling, against under 1%.", "The heat capacity and the diffusivity too are the vibrations' alone.", "The supercells' electrons are smeared by 0.2 eV, which weakens any anomaly that comes from the Fermi surface.", "Wavevectors q are in the reciprocal axes of the conventional cell.", "The remaining notes are on the crystal's structure and ground state.", "A real form can lie above another if it is made at high pressure or temperature. DFT can also misrank two forms, as r²SCAN puts rutile above anatase, and hcp Co above bcc."], "caution": "The crystal's structure or ground state is in some doubt; see the notes after the results.", "values": {"conductivity_W_per_m_K": 17, "conductivity_by_axis_W_per_m_K": {"a": 15, "b": 15, "c": 21}, "isotopically_pure_conductivity_W_per_m_K": 18, "conductivity_in_100_nm_grains_W_per_m_K": 11, "lattice_thermal_diffusivity_mm2_per_s": 6.7, "isochoric_heat_capacity_MJ_per_m3_K": 2.57, "heat_carriers": {"median_free_path_nm": 45, "median_speed_km_per_s": 4.1, "median_lifetime_ps": 11, "percent_of_heat_capacity_that_carries_half_the_heat": 1.9}, "frequency_below_which_heat_is_carried_cm-1": {"50%": 115, "90%": 217}, "percent_of_heat_by_frequency_cm-1": {"0 to 50": 11, "50 to 75": 13, "75 to 100": 17, "100 to 125": 15, "125 to 150": 16, "150 to 175": 9, "175 to 200": 7, "200 to 225": 5, "225 to 250": 4, "over 250": 5}, "percent_of_heat_by_branch": {"1": 15, "2": 20, "3": 22, "4": 8, "5": 11, "6": 1, "7 to 48": 22}, "modes_that_carry_the_most_heat": [{"branch": 3, "at": "q = (1/9, 0, 1/5)", "equivalent_wavevectors": 12, "frequency_cm-1": 82, "speed_km_per_s": 7.4, "lifetime_ps": 19, "percent_of_heat": 5.3}, {"branch": 3, "at": "q = (0, 0, 1/5)", "equivalent_wavevectors": 2, "frequency_cm-1": 57, "speed_km_per_s": 8.1, "lifetime_ps": 63, "percent_of_heat": 3.8}, {"branch": 5, "at": "q = (1/9, 0, 2/5)", "equivalent_wavevectors": 12, "frequency_cm-1": 126, "speed_km_per_s": 7.2, "lifetime_ps": 18, "percent_of_heat": 3.8}, {"branch": 3, "at": "q = (1/9, 0, 0)", "equivalent_wavevectors": 6, "frequency_cm-1": 58, "speed_km_per_s": 6.7, "lifetime_ps": 22, "percent_of_heat": 3.1}, {"branch": 2, "at": "q = (1/9, 0, 1/5)", "equivalent_wavevectors": 12, "frequency_cm-1": 49, "speed_km_per_s": 4.5, "lifetime_ps": 27, "percent_of_heat": 2.9}, {"branch": 2, "at": "q = (1/9, 0, 0)", "equivalent_wavevectors": 6, "frequency_cm-1": 40, "speed_km_per_s": 4.7, "lifetime_ps": 40, "percent_of_heat": 2.8}, {"branch": 1, "at": "q = (1/9, 0, 1/5)", "equivalent_wavevectors": 12, "frequency_cm-1": 41, "speed_km_per_s": 4.5, "lifetime_ps": 21, "percent_of_heat": 2.3}, {"branch": 10, "at": "q = (1/9, 0, 2/5)", "equivalent_wavevectors": 12, "frequency_cm-1": 173, "speed_km_per_s": 5.7, "lifetime_ps": 13, "percent_of_heat": 1.6}], "heat_capacity_weighted_anharmonic_linewidth_percent_of_frequency": 0.49, "cubic_forces_at_classical_thermal_displacements_percent_of_harmonic": 14, "four_phonon_percent_of_heat_carrying_phonons_scattering": 2, "tunnelling_percent_of_conductivity": null}, "measured": ["Measured on Ti3O (phase not stated): thermal conductivity 2.92 W/(m K) (300 to 1100 K)."], "structure": {"cell": {"a": 5.133, "c": 9.468}, "sites": [["Ti", "12i", -0.0067, 0.3272, 0.6174], ["O", "2a", 0, 0, 0.25], ["O", "2c", "1/3", "2/3", 0.25]], "relaxed_in": "r²SCAN", "starting_structure": "a measured one from the Crystallography Open Database"}, "ground_state": {"method": "r²SCAN", "program": "dft", "energy_above_hull_meV_per_atom": 6, "magnetic_order": "none"}, "notes_on_the_results": {"notes": ["The conductivity would be 2% higher without four-phonon scattering, and 1% lower in the relaxation-time approximation.", "Our own correction for the longest sound waves, which phono3py's mesh samples poorly, gives 10% of the conductivity.", "A separate calculation of its harmonic spectrum, by frozen waves, found no imaginary mode at its own wavevectors.", "The remaining notes are on the crystal's structure and ground state.", "The crystal lies 6 meV per atom above another structure of this formula, one from our own calculations in space group Cmmm."]}, "run_times": {"this_property": ["Drawing of randomly displaced supercells: 2 s on 4 vCPUs (Intel Xeon).", "r²SCAN single point, 88 runs: from 26 s (48 atoms, 3×3×3 k-mesh) to 6.6 min (80 atoms, 30 k-points) on 16 vCPUs, summing to 2.7 h.", "phono3py and FourPhonon, phonon Boltzmann transport with three-phonon scattering and randomly sampled four-phonon processes, after a fit of force constants to given forces (16 atoms, 405 three-phonon q-points): 2.8 min on 16 vCPUs (Intel Xeon).", "Together these used 44 vCPU-hours."]}}